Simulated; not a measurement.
{"formula": "CsH2PO4", "space_group": "P2_1/m", "property": "the elastic constants, and the bulk, shear and Young's moduli", "method": {"name": "small strains, starting from the crystal as relaxed in vdW-DF-cx", "program": "VASP 6.6.1", "run_in": "vdW-DF-cx", "as_run": ["VASP strained the relaxed crystal, in vdW-DF-cx."], "by_quantity": ["bulk modulus: vdW-DF-cx, Hill's mean"], "in_general": "The cell is strained slightly along each independent direction, its atoms are relaxed, and the elastic constants are read from the stresses, in the ground state's own method and magnetic order. The moduli are Hill's means for a dense polycrystal at 0 K. They say how a perfect crystal gives at first, and nothing of when it yields or breaks. Our DFT code, VASP or ABINIT gives the forces and stresses, and our own scripts fit the constants to them. Outside our DFT code they also relax the atoms, and they correct VASP's stress for its cutoff.", "caveats": ["In the real crystal, the H of each of the shortest hydrogen bonds lies in one of two places at random. Here it lies midway between them."]}, "notes": ["VASP strained the relaxed crystal, in vdW-DF-cx."], "caution": "Some of these results are doubtful; see the notes after them.", "structure": {"cell": {"a": 4.919, "b": 6.267, "c": 7.875, "beta": 108.59}, "sites": [["Cs", "2e", 0.4749, 0.25, 0.7356], ["H", "2a", 0, 0, 0], ["H", "2e", 0.6729, 0.25, 0.3535], ["P", "2e", 0.0269, 0.25, 0.2349], ["O", "2e", 0.3495, 0.25, 0.3216], ["O", "2e", 0.8918, 0.25, 0.3934], ["O", "4f", 0.0883, 0.5461, 0.8782]], "relaxed_in": "vdW-DF-cx", "starting_structure": "a calculated one from the Materials Project"}, "values": {"bulk_modulus_in_GPa": 23, "shear_modulus_in_GPa": 11, "Young's_modulus_in_GPa": 29}, "notes_on_the_results": {"notes": ["Elastic constants in GPa (atoms relaxed under strains of about 1%, x along a and y in the plane of a and b): C₁₁ = 85.7, C₁₂ = 11.1, C₁₃ = 9.3, C₂₂ = 33.4, C₂₃ = 13.8, C₃₃ = 36.8, C₄₄ = 10.5, C₅₅ = 6.0, C₆₆ = 8.5, C₁₅ = 4.0, C₂₅ = −0.2, C₃₅ = 3.4, C₄₆ = −2.6.", "A polycrystal, by Hill's mean: bulk modulus 23.2 GPa, shear modulus 11.1 GPa, Young's modulus 28.7 GPa, Poisson's ratio 0.29. The crystal is so anisotropic that the mean is only a rough guide, since Reuss's and Voigt's bounds put the shear modulus between 9.1 and 13.1 GPa."]}, "run_times": {"this_calculation": ["The learned potential PET-OMat, finite-difference Hessian to precondition DFT's relaxation, 9 runs (16 atoms): 8 to 12 s each on 4 vCPUs, summing to 98 s.", "VASP, vdW-DF-cx relaxation in a fixed cell for the elastic constants, 9 runs (16 atoms, 72 k-points): from 2.0 min (2 steps) to 9.7 min (4 steps) on 32 vCPUs, summing to 41 min.", "Together these used 22 vCPU-hours."]}}